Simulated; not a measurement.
{"formula": "SrCaU2O8", "space_group": "R-3m", "property": "orbital make-up of the electronic states", "method": {"name": "r²SCAN, with Löwdin's projections of the states", "program": "our DFT code", "known_error": "In our tests on 61 crystals, our DFT code and VASP agreed within 0.05 eV on a centre and 1 point on a share nine times in ten, but another choice of orbitals often changes a share by 10 to 60% of itself, and typically moves a centre by 0.1 eV, or by 0.3 for an early metal's d and 0.7 for a metal's p."}, "notes": ["Our DFT code projects the states on free atoms' orbitals, made orthogonal by Löwdin's method, and our own script averages over energy, so counts and shares are approximate.", "A shell's centre is the mean energy of the middle 80% of its filled states, over all its element's atoms, and its marks are the means around their 10% and 90% points. Its count includes its share of the bonds, so a formally empty shell has one too.", "What a shell has below the lowest energy that is counted, as in the 2s bands of N, O and F, is left out, so its count can be short.", "Energies are from the valence-band top, and states are counted down to −12 eV. A shell may have gaps between its marks, so its centre is a mean and needn't be a level. Weight in a distant band can pull a mark far out, and the centre too.", "In reality the 5f states of U are much changed by spin–orbit coupling and by correlation, which are left out, so their figures are only a rough guide.", "The shares of the highest filled and the lowest empty state are means over any states that are degenerate with them. Those within 0.3 eV can differ, since a flatter band nearby can outweigh that state.", "The rest of the states lies in shells that aren't named, such as most elements' outer s, or in no orbital, as between the atoms. Most metals' empty p shells aren't projected on, so their neighbours' counts and shares take in part of that weight.", "The empty d shells of Sr and Ca are projected on for the shares, and not for the counts.", "The d shells of Sr, Ca and U are wide enough to take in part of the neighbours' states, so their weight in the filled states can be too high.", "The remaining notes are on the crystal's structure and ground state.", "Where empty 5f levels set the gap, that in r²SCAN can be far narrower than a hybrid functional's, and we haven't tested it against measurement.", "With spin–orbit coupling a gap in r²SCAN is usually too narrow, so it needn't be nearer the real one than the gap without."], "values": {"filled_shells": {"U 6d": {"electrons_per_atom": 1.6, "centre_eV": -3.28, "lower_mark_eV": -4.2, "upper_mark_eV": -1.5}, "U 5f": {"electrons_per_atom": 2.5, "centre_eV": -1.54, "lower_mark_eV": -3.0, "upper_mark_eV": -0.4}, "O 2p": {"electrons_per_atom": 4.7, "centre_eV": -1.94, "lower_mark_eV": -3.7, "upper_mark_eV": -0.4}}, "shares_within_0.3_eV_of_the_valence_band_top_percent": {"O 2p": 84, "U 5f": 10, "U 6d": 1, "Ca 3d": 1, "Sr 4d": 1, "the rest": 4}, "shares_within_0.3_eV_of_the_conduction_band_bottom_percent": {"U 5f": 94, "O 2p": 5, "the rest": 1}, "shares_of_the_highest_filled_state_percent": {"O 2p": 89, "U 5f": 5, "the rest": 4}, "shares_of_the_lowest_empty_state_percent": {"U 5f": 100}}, "structure": {"cell": {"a": 3.898, "c": 36.173}, "sites": [["Sr", "3a", 0, 0, 0], ["Ca", "3b", 0, 0, 0.5], ["U", "6c", 0, 0, 0.2474], ["O", "6c", 0, 0, 0.0721], ["O", "6c", 0, 0, 0.1932], ["O", "6c", 0, 0, 0.302], ["O", "6c", 0, 0, 0.4335]], "relaxed_in": "r²SCAN", "starting_structure": "a calculated one from the Materials Project"}, "ground_state": {"method": "r²SCAN", "program": "our DFT code", "energy_above_hull_meV_per_atom": 1, "magnetic_order": "none"}, "run_times": {"this_property": ["Our DFT code, r²SCAN single point with density of states, 2 runs (12 atoms, 8×8×8 k-mesh, 17×17×17 k-mesh for the density of states): 49 to 54 s each on 16 vCPUs (Intel Xeon).", "Of these, the runs added for the analysis of the shells (methods run: r²SCAN) used 14 vCPU-minutes.", "Of these, the runs added for the analysis of the band edges (methods run: r²SCAN) used 13 vCPU-minutes.", "A calculation may also rest on runs that weren't added for it."]}}